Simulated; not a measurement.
{"formula": "Ba3In2", "space_group": "C2/c", "property": "Bader charges", "method": {"name": "r²SCAN, with Bader's analysis of the density", "program": "our DFT code", "known_error": "In our tests on over 100 crystals, our DFT code's and VASP's mean charges of an element differed by 0.01 e in the median, and by about 0.3 e at most, in perchlorates, where our DFT code's match a calculation with all the electrons."}, "notes": ["A Bader charge is not an oxidation state: in a salt it's usually smaller, and in an alloy it also counts how the atoms share the space.", "Our own script averages the atoms' charges, and gives any maximum of the density on a bond between two like atoms of a non-metal or metalloid to those atoms.", "Electrons between the atoms, as in an electride, count as an atom's unless the density has a maximum there."], "structure": {"cell": {"a": 9.595, "b": 9.515, "c": 9.762, "beta": 109.02}, "sites": [["Ba", "4e", 0, 0.1636, 0.25], ["Ba", "8f", 0.2056, 0.4602, 0.9683], ["In", "8f", 0.0966, 0.2129, 0.662]], "relaxed_in": "r²SCAN", "starting_structure": "a calculated one, made by putting other elements into a structure from the Materials Project or the Crystallography Open Database and relaxing it with the learned potential PET-OMat"}, "values": {"mean_charges_e": {"Ba": 1.03, "In": -1.55}, "mean_basin_volumes_Å3": {"Ba": 35.1, "In": 52.6}}, "ground_state": {"method": "r²SCAN", "program": "our DFT code", "energy_above_hull_meV_per_atom": 0, "magnetic_order": "none"}, "run_times": {"this_property": ["Our DFT code, r²SCAN single point with Bader charges (10 atoms, 240 k-points): 16 s on 16 vCPUs (AMD EPYC)."]}}